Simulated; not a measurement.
{"formula": "CoFeSe4", "space_group": "P2/m", "property": "Bader charges", "method": {"name": "r²SCAN+rVV10, with Bader's analysis of the density", "program": "our DFT code", "known_error": "In our tests on over 100 crystals, our DFT code's and VASP's mean charges of an element differed by 0.01 e in the median, and by about 0.3 e at most, in perchlorates, where our DFT code's match a calculation with all the electrons."}, "notes": ["A Bader charge is not an oxidation state: in a salt it's usually smaller, and in an alloy it also counts how the atoms share the space.", "Our own script averages the atoms' charges, and gives any maximum of the density on a bond between two like atoms of a non-metal or metalloid to those atoms.", "Electrons between the atoms, as in an electride, count as an atom's unless the density has a maximum there.", "The remaining notes are on the crystal's structure and ground state.", "Without a U, r²SCAN+rVV10 can turn an insulating sulfide or selenide with moments into a metal, as r²SCAN did GaV₄S₈ in our tests, though most such metals had no gap in HSE06 either.", "r²SCAN+rVV10 can give a metal moments that are too large, or that the real one lacks, and can choose the wrong order."], "caution": "The crystal's structure or ground state is in some doubt; see the notes after the results.", "structure": {"cell": {"a": 5.214, "b": 3.51, "c": 6.085, "beta": 90.29}, "sites": [["Co", "1a", 0, 0, 0], ["Fe", "1f", 0, 0.5, 0.5], ["Se", "2m", 0.2462, 0, 0.3279], ["Se", "2n", 0.2431, 0.5, 0.8412]], "relaxed_in": "r²SCAN+rVV10", "starting_structure": "a calculated one from the Alexandria database"}, "values": {"mean_charges_e": {"Co": 0.56, "Fe": 0.87, "Se": -0.36}, "mean_basin_volumes_Å3": {"Co": 10.2, "Fe": 10.3, "Se": 22.7}}, "ground_state": {"method": "r²SCAN+rVV10", "program": "our DFT code", "energy_above_hull_meV_per_atom": 69, "magnetic_order": "antiferromagnetic"}, "notes_on_the_results": {"notes": ["The remaining notes are on the crystal's structure and ground state.", "In its magnetic order, a distortion shifts atoms by up to 0.02 Å, which is averaged out in the structure that is given."]}, "run_times": {"this_property": ["Our DFT code, r²SCAN+rVV10 single point with Bader charges (24 atoms, 192 k-points, spin-polarised): 3.1 min on 16 vCPUs (AMD EPYC)."]}}